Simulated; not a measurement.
{"formula": "NiGaCr4Se8", "space_group": "F-43m", "property": "band gap", "method": {"name": "HSE06, without phonons or spin–orbit coupling", "program": "dft", "known_error": "In our tests on 44 magnetic insulators of 3d metals, HSE06 missed the measured gap, mostly an edge of absorption, by 0.7 eV on average, and was usually too wide."}, "notes": ["Whether the gap is direct is judged in the zone of the magnetic cell, which is twice as large as the crystal's primitive cell and folds its bands.", "HSE06 can open a false gap in a magnetic chalcogenide, pnictide or intermetallic compound of V, Cr, Fe, Co or Ni that is really a metal, or make a real gap far too wide: in one of our tests three times the measured one.", "The remaining notes are on the crystal's structure and ground state.", "r²SCAN's large moments can open a gap in a chalcogenide or pnictide of Fe, Co or Ni that is really a metal, as FeSe is, though a real gap may also be over twice as wide.", "r²SCAN can choose the wrong magnetic order, or give one to a crystal that really has none."], "caution": "The crystal's structure or ground state is in some doubt; see the notes after the results.", "structure": {"cell": {"a": 10.452}, "sites": [["Ni", "4a", 0, 0, 0], ["Ga", "4c", 0.25, 0.25, 0.25], ["Cr", "16e", 0.6301, 0.6301, 0.6301], ["Se", "16e", 0.3843, 0.3843, 0.3843], ["Se", "16e", 0.8699, 0.8699, 0.8699]], "relaxed_in": "r²SCAN", "starting_structure": "a guess, made by putting other elements into another crystal's structure, and relaxing or resizing it with learned potentials"}, "values": {"band_gap_eV": 0.84, "gap_type": "direct", "least_direct_gap_eV": 0.84}, "ground_state": {"method": "r²SCAN", "program": "dft", "energy_above_hull_meV_per_atom": 1, "band_gap_eV": 0.35, "magnetic_order": "antiferromagnetic"}, "notes_on_the_results": {"notes": ["The remaining notes are on the crystal's structure and ground state.", "In its magnetic order, a distortion strains the crystal by up to 1.8% and shifts atoms by up to 0.07 Å, which is averaged out in the structure that is given."]}, "run_times": {"this_property": ["HSE06 single point with band energies (28 atoms, 18 k-points, bands at 6 k-points, spin-polarised): 2.1 min on 32 vCPUs (AMD EPYC).", "PBEsol+U single point, 6 runs (28 atoms, 4 k-points, spin-polarised): 11 to 19 s each on 4 vCPUs (AMD EPYC), summing to 99 s.", "PBEsol+U search for the lowest filling of the orbitals (28 atoms, 4 k-points, spin-polarised, light settings): 80 s on 16 vCPUs (AMD EPYC).", "HSE06 single point with band energies (28 atoms, 18 k-points, bands at 6 k-points, spin-polarised): 13 min on 32 vCPUs (AMD EPYC).", "Together these used 8.6 vCPU-hours."]}}